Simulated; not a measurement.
{"property": "hyperfine couplings of a paramagnetic defect, as ESR and ENDOR would see them", "host": "α-Al₂O₃", "formula": "Al2O3", "defect": "F on a site of O next to F on a site of O", "symbol": "F_O–F_O", "charge": 1, "spin_S": "1/2", "method": "Every coupling is calculated by DFT, and not measured, in the plane-wave PAW program VASP 6.6.1 (a patched build), with the tensors as in Szász, Hornos, Marsman and Gali (Phys. Rev. B 88, 075202). Each is under its method's name: the screened hybrid HSE06; DD-PBE0, an unscreened hybrid with a share of 1/ε∞ = 0.322 of exact exchange (with ε∞ from r²SCAN in our DFT code); the meta-GGA r²SCAN; or the GGA PBEsol. With less exact exchange a trapped carrier tends to spread further. The cell has 190 sites, on r²SCAN's lattice from our DFT code, with the Γ point alone, a cutoff of 400 eV and the PAW files Al_GW, F and O. The starting structure and the spin came from an earlier search over sites, shapes and spins, in r²SCAN and HSE06 in our DFT code. HSE06 relaxed it at that spin, aiming at forces under 0.05 eV/Å. Each method was then made self-consistent at that one structure and spin, from HSE06's orbitals. The contact term includes VASP's perturbative term for the core's polarisation at F and O, which VASP finds with a GGA's potential in every method. It leaves out the frozen core's polarisation at Al. The calculation is scalar-relativistic, with no spin–orbit coupling, and so has no g shift and no orbital term. It has no vibrations either. Nuclear spins, moments and abundances are from EasySpin's table, after Stone (IAEA INDC(NDS)-0658 and 0650).", "lab_check": "For nuclei other than transition-metal guests' own, the method passed its check against 73 measured couplings of 45 centres: HSE06's median error in a coupling's size was 7%, with 65 within 30%. DD-PBE0's was 7%, r²SCAN's 10% and PBEsol's 19%. HSE06's median error in 16 measured quadrupole couplings' sizes was 8%, and 58 of 71 centres had the point group of their source's model. Signs weren't checked, and many of the measured values were read from abstracts or from others' tables. Another 8 measured centres have no finished calculation.", "known_error": "In tests in HSE06 on a few centres, the largest coupling of the atom with the most spin changed by up to 7% in a cell twice as large (5 centres, in SiC, AlN, Si₃N₄ and HfO₂), by up to 3% with a higher cutoff and finer grids (9 centres), and by under 1% when relaxed further (10). In the first two of those tests, weaker couplings changed by up to 11% and 6%. All of those were at the Γ point. For five more centres in smaller cells of InGaZnO₄, In₂O₃ and ZnO, three of them at a mean-value point, the higher cutoff and finer grids changed none by over 4%. In narrower gaps the spin reaches further, and the errors are larger: for Se⁺ in Si, in PBEsol, 512 sites on a mesh changed the nearest Si's coupling by about 20%, and a weaker one by over a factor of two. Each PAW file was tested on a few small radicals or free ions, against all-electron X2C in PySCF in the same functional, with the coupling's operator by our own code. Each isotope below has VASP's error in a for the worst test with s-like spin, and for the worst with pure p or d spin, whose a comes from polarisation alone, where there was such a test. Those errors are percentages of the all-electron HSE06 value, and a positive one lies on the side away from zero. With p or d spin, much of r²SCAN's and PBEsol's difference from HSE06 in a is this error in the core's treatment, so b and the atoms' spins compare the functionals more fairly. The field gradients weren't tested in that way. Quadrupole couplings of B, Zn, Ga, Ge and In may be somewhat off. Searching 61 defects again, with three times the random moves, found a lower state at 7 of their 183 stable charges (4%).", "definitions": "Couplings are for H = S·A·I, with the state's whole spin S, and include the sign of the isotope's magnetic moment. The isotropic part a is the contact term. The axial part b is half of the dipolar principal value of largest size, so an axial tensor has a + 2b along its axis and a − b across it. At g = 2, 28.0 MHz splits a line by 1 mT. Vzz is the electric field gradient's principal value of largest size, and η is |Vxx − Vyy|/|Vzz|. In the methods other than HSE06, b and Vzz are from the principal values whose axes lie nearest to HSE06's. An atom's spin is the net spin, in electrons, of all the space that is nearer to it than to any other atom, so a vacancy's is shared among its neighbours. The parts by angular momentum are those within its PAW sphere, which misses much of a diffuse orbital and can take in some of a neighbour's. Places are in Å from the defect's middle. They and the axes are in the Cartesian frame of the primitive cell below. A small v is a vacancy.", "notes": ["In the search this charge was never the lowest, at any Fermi level in the gap, so it would be seen only out of equilibrium, as after light or irradiation.", "The quadrupole coupling of Al may be somewhat too small, through its PAW file."], "structure_in_HSE06": {"in_words": "One F lies 0.44 Å from a 4-fold site of O, with 2 Al at 1.80 to 1.86 Å. One F lies 0.44 Å from a 4-fold site of O, with 2 Al at 1.80 to 1.86 Å. Those two atoms are 3.37 Å apart.", "atoms_as_element_x_y_z_spin": ["F 1.46 0.84 0.03 0.13", "F -1.46 -0.84 -0.03 0.13", "Al 2.09 2.23 -0.92 0.00", "Al -2.98 -0.69 0.92 0.00", "Al 2.02 -0.70 0.91 0.01", "Al -0.40 -2.09 -0.91 0.01", "Al -0.45 0.82 -1.40 0.23", "Al -0.49 0.80 1.40 0.23", "O 2.70 0.61 2.19 0.00", "O -1.88 -2.04 -2.19 0.00", "O -3.60 -2.16 0.02 0.00", "O 3.67 2.03 -0.02 0.00", "O 2.71 0.88 -2.18 0.00", "O -2.12 -1.90 2.18 0.00", "O -1.35 -3.40 -0.01 0.00", "O 3.63 -0.53 0.01 0.00"]}, "spin_on_all_atoms_by_element": {"HSE06": {"Al": 0.5, "F": 0.25, "O": 0.25}, "DD-PBE0": {"Al": 0.5, "F": 0.25, "O": 0.24}, "r²SCAN": {"Al": 0.5, "F": 0.25, "O": 0.25}, "PBEsol": {"Al": 0.49, "F": 0.24, "O": 0.27}}, "isotopes": {"¹⁹F": {"I": "1/2", "γ/2π_MHz/T": 40.078, "natural_abundance_percent": 100.0, "tests_on_radicals": {"with s-like spin": {"all_electron_a_in_HSE06_MHz": 999, "VASP's_error_percent": {"HSE06": -1, "r²SCAN": 7, "PBEsol": 0}}, "with pure p spin": {"all_electron_a_in_HSE06_MHz": 153, "VASP's_error_percent": {"HSE06": 32, "r²SCAN": 205, "PBEsol": 59}}, "VASP's_error_in_b_in_HSE06_percent": 1}}, "²⁷Al": {"I": "5/2", "γ/2π_MHz/T": 11.103, "Q_barn": 0.1466, "natural_abundance_percent": 100.0, "tests_on_radicals": {"with s-like spin": {"all_electron_a_in_HSE06_MHz": 640, "VASP's_error_percent": {"HSE06": -1, "r²SCAN": -5, "PBEsol": 0}}, "with pure p spin": {"all_electron_a_in_HSE06_MHz": -118, "VASP's_error_percent": {"HSE06": 4, "r²SCAN": 11, "PBEsol": -4}}, "VASP's_error_in_b_in_HSE06_percent": 0}}, "¹⁷O": {"I": "5/2", "γ/2π_MHz/T": -5.774, "Q_barn": -0.0256, "natural_abundance_percent": 0.038, "tests_on_radicals": {"with s-like spin": {"all_electron_a_in_HSE06_MHz": -275, "VASP's_error_percent": {"HSE06": 3, "r²SCAN": 15, "PBEsol": 6}}, "with pure p spin": {"all_electron_a_in_HSE06_MHz": -58.8, "VASP's_error_percent": {"HSE06": 5, "r²SCAN": 69, "PBEsol": 19}}, "VASP's_error_in_b_in_HSE06_percent": 2}}}, "about_the_shells": "No symmetry was imposed on the runs. The approximate point group has those of the crystal's operations that keep the nearby atoms within 0.07 Å (0.2 Å in a flexible network, if its bonds match), and the main spins and their couplings within 15%, in HSE06 or on a mesh if one was run. Spins and tensors are averaged over it, since the supercell and its k-point often have less symmetry than the defect. Where they split like nuclei by more than that, the group found is too low. A shell is the nuclei of one element that lie about as far from the defect's middle and whose principal values match within about 5% of the largest, by symmetry or by chance. Its values are their mean, and its place, neighbours and axis are those of one of them. Only the defect's own atoms, those with the most spin and the most strongly coupled are given, and none that lies nearly as close to the defect's image in the next cell. The values are for one frozen structure, whose spin can be gathered on fewer atoms than ESR finds. A real centre that hops or tunnels between like distortions shows their average, and one on another of the host's sites may differ.", "approximate_point_group": "C2", "shells": [{"nucleus": "¹⁹F", "count": 2, "role": "the defect's own", "place_Å": "1.46 0.84 0.03", "from_the_nearest_atom_with_the_most_spin_Å": 2.38, "neighbours": "2 Al at 1.80 to 1.86 Å", "spin_on_each_atom": {"HSE06": 0.125, "DD-PBE0": 0.127, "r²SCAN": 0.125, "PBEsol": 0.12}, "spin_in_its_sphere_in_HSE06": {"s": 0.014, "p": 0.038}, "isotropic_a_MHz": {"HSE06": 1416, "DD-PBE0": 1426, "r²SCAN": 1429, "PBEsol": 1399}, "core's_part_of_a_in_HSE06_MHz": -42.5, "axial_b_MHz": {"HSE06": 104, "DD-PBE0": 106, "r²SCAN": 106, "PBEsol": 96.1}, "principal_values_in_HSE06_MHz": [1624, 1315, 1309], "axis_of_b_in_HSE06": "0.97 0.25 0.05"}, {"nucleus": "²⁷Al", "count": 2, "role": "the one with the most spin in HSE06", "place_Å": "-0.45 0.82 -1.40", "neighbours": "4 O at 1.80 to 1.99 Å", "spin_on_each_atom": {"HSE06": 0.228, "DD-PBE0": 0.231, "r²SCAN": 0.229, "PBEsol": 0.208}, "spin_in_its_sphere_in_HSE06": {"s": 0.064, "p": 0.055, "d": 0.013}, "isotropic_a_MHz": {"HSE06": 610, "DD-PBE0": 609, "r²SCAN": 608, "PBEsol": 593}, "axial_b_MHz": {"HSE06": 24.4, "DD-PBE0": 24.9, "r²SCAN": 24.4, "PBEsol": 21.3}, "principal_values_in_HSE06_MHz": [659, 586, 585], "axis_of_b_in_HSE06": "0.22 -0.40 0.89", "quadrupole_coupling_eQVzz/h_MHz": {"HSE06": -1.9, "DD-PBE0": -2.0, "r²SCAN": -2.09, "PBEsol": -1.59}, "η_in_HSE06": 0.48}, {"nucleus": "¹⁷O", "count": 1, "place_Å": "-1.17 2.04 0.00", "from_the_nearest_atom_with_the_most_spin_Å": 1.99, "neighbours": "4 Al at 1.86 to 1.99 Å", "spin_on_each_atom": {"HSE06": 0.1, "DD-PBE0": 0.101, "r²SCAN": 0.099, "PBEsol": 0.095}, "spin_in_its_sphere_in_HSE06": {"s": 0.018, "p": 0.059}, "isotropic_a_MHz": {"HSE06": -168, "DD-PBE0": -169, "r²SCAN": -171, "PBEsol": -161}, "core's_part_of_a_in_HSE06_MHz": 7.84, "axial_b_MHz": {"HSE06": -13.1, "DD-PBE0": -13.4, "r²SCAN": -13.1, "PBEsol": -11.8}, "principal_values_in_HSE06_MHz": [-194, -155, -154], "axis_of_b_in_HSE06": "-0.50 0.87 0.00", "quadrupole_coupling_eQVzz/h_MHz": {"HSE06": 2.11, "DD-PBE0": 2.08, "r²SCAN": 2.05, "PBEsol": 2.1}, "η_in_HSE06": 0.6}, {"nucleus": "¹⁷O", "count": 2, "place_Å": "0.29 -0.73 -2.13", "from_the_nearest_atom_with_the_most_spin_Å": 1.86, "neighbours": "4 Al at 1.86 to 2.03 Å", "spin_on_each_atom": {"HSE06": 0.036, "DD-PBE0": 0.036, "r²SCAN": 0.036, "PBEsol": 0.037}, "spin_in_its_sphere_in_HSE06": {"s": 0.007, "p": 0.018}, "isotropic_a_MHz": {"HSE06": -64.2, "DD-PBE0": -62.9, "r²SCAN": -65.2, "PBEsol": -70.2}, "core's_part_of_a_in_HSE06_MHz": 2.07, "axial_b_MHz": {"HSE06": -4.2, "DD-PBE0": -4.28, "r²SCAN": -4.22, "PBEsol": -3.9}, "principal_values_in_HSE06_MHz": [-72.6, -60.1, -59.9], "axis_of_b_in_HSE06": "-0.21 0.48 0.85", "quadrupole_coupling_eQVzz/h_MHz": {"HSE06": 2.72, "DD-PBE0": 2.72, "r²SCAN": 2.62, "PBEsol": 2.59}, "η_in_HSE06": 0.46}, {"nucleus": "¹⁷O", "count": 1, "place_Å": "1.21 -2.10 0.00", "from_the_nearest_atom_with_the_most_spin_Å": 3.64, "neighbours": "4 Al at 1.85 to 2.00 Å", "spin_on_each_atom": {"HSE06": 0.013, "DD-PBE0": 0.013, "r²SCAN": 0.012, "PBEsol": 0.014}, "spin_in_its_sphere_in_HSE06": {"s": 0.001, "p": 0.004}, "isotropic_a_MHz": {"HSE06": -13.2, "DD-PBE0": -12.5, "r²SCAN": -13.5, "PBEsol": -17.5}, "core's_part_of_a_in_HSE06_MHz": 0.55, "axial_b_MHz": {"HSE06": -1.26, "DD-PBE0": -1.28, "r²SCAN": -1.43, "PBEsol": -1.23}, "principal_values_in_HSE06_MHz": [-15.7, -12.0, -11.9], "axis_of_b_in_HSE06": "-0.50 0.87 0.00", "quadrupole_coupling_eQVzz/h_MHz": {"HSE06": 2.63, "DD-PBE0": 2.63, "r²SCAN": 2.53, "PBEsol": 2.47}, "η_in_HSE06": 0.55}, {"nucleus": "¹⁷O", "count": 2, "place_Å": "-2.12 0.61 2.15", "from_the_nearest_atom_with_the_most_spin_Å": 1.8, "neighbours": "4 Al at 1.80 to 1.99 Å", "spin_on_each_atom": {"HSE06": 0.006, "DD-PBE0": 0.006, "r²SCAN": 0.005, "PBEsol": 0.007}, "spin_in_its_sphere_in_HSE06": {"s": 0.001, "p": 0.004}, "isotropic_a_MHz": {"HSE06": -12.6, "DD-PBE0": -11.8, "r²SCAN": -12.0, "PBEsol": -16.6}, "core's_part_of_a_in_HSE06_MHz": 0.42, "axial_b_MHz": {"HSE06": -1.13, "DD-PBE0": -1.12, "r²SCAN": -1.08, "PBEsol": -1.1}, "principal_values_in_HSE06_MHz": [-14.8, -11.5, -11.5], "axis_of_b_in_HSE06": "-0.66 0.13 0.74", "quadrupole_coupling_eQVzz/h_MHz": {"HSE06": 2.63, "DD-PBE0": 2.63, "r²SCAN": 2.53, "PBEsol": 2.48}, "η_in_HSE06": 0.41}, {"nucleus": "¹⁷O", "count": 2, "place_Å": "-2.09 0.83 -2.14", "from_the_nearest_atom_with_the_most_spin_Å": 1.8, "neighbours": "4 Al at 1.80 to 1.99 Å", "spin_on_each_atom": {"HSE06": 0.005, "DD-PBE0": 0.004, "r²SCAN": 0.004, "PBEsol": 0.005}, "spin_in_its_sphere_in_HSE06": {"s": 0.001, "p": 0.003}, "isotropic_a_MHz": {"HSE06": -9.09, "DD-PBE0": -8.44, "r²SCAN": -8.69, "PBEsol": -12.5}, "core's_part_of_a_in_HSE06_MHz": 0.31, "axial_b_MHz": {"HSE06": -0.92, "DD-PBE0": -0.92, "r²SCAN": -0.9, "PBEsol": -0.9}, "principal_values_in_HSE06_MHz": [-10.9, -8.18, -8.15], "axis_of_b_in_HSE06": "0.67 -0.27 0.70", "quadrupole_coupling_eQVzz/h_MHz": {"HSE06": 2.19, "DD-PBE0": 2.19, "r²SCAN": 2.08, "PBEsol": 2.05}, "η_in_HSE06": 0.58}], "agreement_between_methods": {"about": "Each is against HSE06. The overlap is 1 − Σ|s − s′|/Σ(|s| + |s′|) over all atoms, and is 1 where their spins are the same. The counts and the mean are over the shells above that have a principal value of 5 MHz or more in HSE06, and the mean is of the changes' sizes, in the principal value whose axis lies nearest to that of HSE06's largest.", "DD-PBE0": {"overlap_of_the_atoms'_spins": 0.99, "shells_with_the_same_sign_of_a": "7 of 7", "same_strongest_shell": true, "mean_change_in_the_largest_principal_value_percent": 3}, "r²SCAN": {"overlap_of_the_atoms'_spins": 0.99, "shells_with_the_same_sign_of_a": "7 of 7", "same_strongest_shell": true, "mean_change_in_the_largest_principal_value_percent": 2}, "PBEsol": {"overlap_of_the_atoms'_spins": 0.94, "shells_with_the_same_sign_of_a": "7 of 7", "same_strongest_shell": true, "mean_change_in_the_largest_principal_value_percent": 15}}, "host_crystal": {"space_group": "R-3c", "primitive_cell_Å": ["-4.7596 0.0000 0.0000", "2.3798 -4.1219 0.0000", "-2.3798 1.3740 4.3321"], "supercell_matrix": [[-2, -3, -1], [0, 2, -1], [3, 0, -1]], "nearest_image_Å": 12.7}, "run_times": ["a rough start in PBEsol or PBEsol+U, an HSE06 relaxation, and the couplings in HSE06 and then in the three other methods, in VASP (190 atoms): 2,434 s on 16 vCPUs (Intel Xeon)."]}